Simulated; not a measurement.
{"formula": "La3AlS6", "space_group": "Cmc2_1", "property": "Pockels effect", "method": {"name": "r²SCAN perturbation theory for χ⁽²⁾, the Raman tensors and the Born charges, and r²SCAN+rVV10 finite displacements for the vibrations at Γ, in a clamped cell at 0 K and at low optical frequency", "program": "The DFT code, with our own scripts for combining those by Veithen, Gonze and Ghosez's formula", "known_error": "In our tests on ten bulk crystals with gaps over 1.5 eV in r²SCAN, a main entry was typically 16% from the measured one and 0.6 to 1.3 times it, but three or four times off against films of AlN and GaN, and other entries were rougher."}, "notes": ["r is in Voigt's notation, with x, y and z along a, b and c. Symmetry gives the entries that aren't listed, and all change sign in the inverted crystal.", "Each largest value is over all polarisations of the light and directions of the field. The field's sense, which isn't given, is the one that makes r positive, and its parts' signs follow that.", "A field E changes the refractive index n by −n³rE/2.", "The remaining notes are on the crystal's structure and ground state.", "The gap in r²SCAN+rVV10 is typically 20 to 30% too narrow, by our tests."], "values": {"largest_r_pm_per_V": 1.49, "largest_n3r_pm_per_V": 20.0, "largest_n3r_over_the_permittivity_along_the_field_pm_per_V": 1.57, "of_the_largest_r": {"light_polarised": "along c", "field": "along c", "electrons_part_pm_per_V": 0.76, "ions_part_pm_per_V": 0.73, "clamped_permittivity_along_the_field": 12.8, "vibrations_that_give_most": [{"frequency_cm-1": 215, "part_pm_per_V": 0.49, "kinetic_energy": "84% on S and 12% on La"}, {"frequency_cm-1": 130, "part_pm_per_V": 0.38, "kinetic_energy": "70% on S, 20% on La and 11% on Al"}, {"frequency_cm-1": 203, "part_pm_per_V": -0.29, "kinetic_energy": "81% on S and 18% on La"}]}, "r_pm_per_V": {"r33": 1.49, "r23": -1.15, "r13": -1.14, "r51": -1.05, "r42": -0.72}, "electrons_parts_pm_per_V": {"r33": 0.76, "r23": -0.41, "r13": -0.51, "r51": -0.5, "r42": -0.39}, "ions_parts_pm_per_V": {"r33": 0.73, "r23": -0.75, "r13": -0.63, "r51": -0.55, "r42": -0.33}, "refractive_indices_for_light_polarised": {"along a": 2.361, "along b": 2.327, "along c": 2.375}}, "structure": {"cell": {"a": 11.137, "b": 13.865, "c": 6.699}, "sites": [["La", "4a", 0, 0.1043, 0], ["La", "8b", 0.1857, 0.3983, 0.07], ["Al", "4a", 0, 0.3037, 0.6166], ["S", "4a", 0, 0.2841, 0.2827], ["S", "4a", 0, 0.4567, 0.744], ["S", "8b", 0.1596, 0.2391, 0.7747], ["S", "8b", 0.1606, 0.0219, 0.2862]], "relaxed_in": "r²SCAN+rVV10", "starting_structure": "a calculated one from the Open Quantum Materials Database"}, "ground_state": {"method": "r²SCAN+rVV10", "program": "dft", "energy_above_hull_meV_per_atom": 18, "magnetic_order": "none"}, "notes_on_the_results": {"notes": ["The electrons' response keeps r²SCAN's own gap, which is about 2.6 eV on its k-mesh, though a mesh can miss the band edges. The cell is clamped, as above its acoustic resonances, so the part that a piezoelectric strain adds is left out.", "The product n³r is largest for about the same light and field as r.", "The ratio of n³r to the clamped permittivity along the field is largest for about the same light and field as r."]}, "run_times": {"this_property": ["r²SCAN DFPT Raman tensors and χ⁽²⁾ with their ground state (20 atoms, 36 k-points, further k-points of its own for the field's response): 2.3 min on 16 vCPUs (AMD EPYC).", "r²SCAN+rVV10 finite-difference Γ-point phonons with their ground state (20 atoms, 32 k-points): 3.1 min on 16 vCPUs (AMD EPYC).", "r²SCAN DFPT permittivity and Born charges with their ground state (20 atoms, 32 k-points, further k-points of its own for the field's response): 90 s on 4 vCPUs (Intel Xeon 6975P-C).", "Together these used 93 vCPU-minutes."]}}